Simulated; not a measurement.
{"material": "amorphous Ga₉₄Hf₆ oxide", "family": "amorphous oxide semiconductors", "design": {"base": "Ga", "second": "Hf", "second_percent": 6, "third": null, "third_percent": 0, "fourth": null, "fourth_percent": 0}, "nominal_atomic_percent": {"Ga": 37.15, "Hf": 2.37, "O": 60.47}, "method": "One cell of this glass, which learned potentials quenched from the melt and DFT then relaxed. One cell's values scatter about the glass's. Springs kept the hot anions from pairing. So fast a quench leaves more disorder than a real glass has, and the composition may really crystallise or unmix. VASP then calculated the cells in r²SCAN+rVV10 at one k-point, without spin. A cell counts as relaxed if no force is over 0.15 eV/Å. A learned potential proposes how the ions follow a strain or a field, and directions in which it slides are pinned. That can leave one cell's modulus a fifth too high. The moduli are Voigt's averages, an upper bound. Neighbours are counted within 1.32 times the cation's usual distance to its three nearest anions, and their means are over the cations. The mean bond length averages each kind of bond's median. The formation energy is from the elements' crystals and molecules, whose runs had their own cutoff and k-meshes, with no correction. The electrons' responses are plain r²SCAN's. The spectrum is of independent electrons on a finer mesh, with the empty bands raised by HSE06's shift. Tauc's line is fitted where α is 30,000 to 200,000 per cm, and no gap is given where it ends well below the cells' lowest transitions. The index is at 633 nm, from ε∞ in a finite field, with that spectrum's dispersion.", "check_against_measurements": {"summary": "Against measurements on dense films and bulk glasses of oxides and oxynitrides, this method's mean error, and its root-mean-square error in a change, were: density 1% low and 5% (45 cases); Young's modulus 18% low and 21% (29 cases); index 1% high and 3% (34 cases); dielectric constant κ 3% low and 37% (76 cases); Tauc gap 13% low and 23% (31 cases, and 1 with no value). Over amorphous materials of all sorts, they were 1% high and 2% for 50 bond lengths, and 1% high and 13% for 53 coordination numbers. No formation energy or thermal conductivity was compared.", "properties": {"density": {"bar": "met", "least_change_taken_as_resolved": "12%"}, "Young's modulus": {"bar": "missed, with an error in a change of 21% (23% among films), against a bar of 11% and 64% for predicting no change", "least_change_taken_as_resolved": "26%"}, "refractive index": {"bar": "missed, with an error in a change of 4.1% among films, against a bar of 3.5% and 19% for predicting no change", "least_change_taken_as_resolved": "7%"}, "dielectric constant κ": {"bar": "missed, with an error in a change of 37% (45% among films), against a bar of 15% and 90% for predicting no change", "least_change_taken_as_resolved": "57%"}, "mean bond length": {"bar": "missed, with an error in a change of 2.7% among films, against a bar of 2% and 22% for predicting no change", "least_change_taken_as_resolved": "4%"}, "mean coordination number": {"bar": "missed, with an error in a change of 13% (15% among films), against a bar of 10% and 69% for predicting no change", "least_change_taken_as_resolved": "17%"}}}, "atoms_in_the_cell": {"Ga": 36, "Hf": 3, "O": 60}, "density_g_per_cm3": 5.809, "youngs_modulus_gpa": 132.581, "mean_coordination": 4.821, "mean_bond_length_angstrom": 1.916, "formation_energy_ev_per_atom": -2.178, "static_dielectric_constant": 11.896, "refractive_index": 1.924, "bulk_modulus_gpa": 118.528, "shear_modulus_gpa": 50.466, "electronic_dielectric_constant": 3.6, "hse06_gap_between_levels_at_gamma_ev": 4.002, "failures": [], "structure_from_the_learned_potential": {"cubic_cell_side_angstrom": 10.484, "positions_angstrom": {"Ga": [[5.192, 7.814, 1.337], [2.866, 0.708, 4.581], [4.566, 0.374, 8.801], [6.792, 3.837, 7.82], [10.164, 5.378, 10.143], [9.466, 4.007, 5.834], [1.584, 0.519, 0.03], [3.978, 5.514, 8.388], [9.659, 8.693, 10.083], [6.404, 2.274, 1.713], [2.728, 8.136, 3.664], [1.901, 5.279, 4.238], [0.55, 7.352, 1.993], [1.315, 2.94, 1.63], [5.846, 0.015, 6.001], [6.548, 7.363, 5.686], [0.816, 2.712, 8.602], [1.296, 5.623, 7.251], [9.76, 4.607, 2.752], [8.764, 6.536, 7.741], [6.946, 4.641, 3.643], [2.614, 8.59, 9.417], [8.316, 9.877, 4.868], [5.243, 10.208, 2.996], [8.243, 7.401, 2.742], [3.805, 3.139, 10.437], [7.815, 10.219, 1.595], [3.723, 2.524, 7.024], [4.666, 4.937, 5.742], [0.208, 8.807, 7.036], [8.739, 2.842, 10.352], [0.307, 0.009, 3.027], [6.132, 8.316, 8.729], [3.002, 6.054, 0.975], [0.379, 1.225, 6.001], [4.013, 2.972, 3.459]], "Hf": [[6.444, 5.334, 0.287], [8.209, 0.529, 8.479], [3.431, 8.135, 6.578]], "O": [[0.423, 4.539, 8.584], [4.722, 6.447, 6.82], [3.324, 4.88, 10.035], [9.916, 6.392, 3.181], [7.446, 2.403, 8.777], [4.296, 2.251, 8.881], [9.506, 9.428, 8.281], [3.672, 4.673, 4.223], [10.366, 6.988, 6.916], [6.061, 0.482, 1.505], [8.263, 4.864, 7.035], [4.929, 5.961, 1.561], [8.3, 4.639, 10.088], [7.591, 5.61, 2.17], [10.21, 3.88, 0.993], [4.439, 0.66, 6.931], [5.807, 5.067, 8.84], [4.352, 8.669, 8.382], [3.102, 4.359, 7.165], [5.538, 3.452, 6.513], [7.617, 0.05, 6.544], [9.509, 2.31, 6.491], [6.853, 8.586, 2.12], [3.489, 7.738, 0.34], [0.969, 9.253, 10.259], [2.425, 6.937, 5.203], [0.856, 1.101, 1.631], [6.336, 10.192, 8.892], [1.212, 8.9, 2.854], [2.507, 6.756, 8.152], [8.956, 10.354, 3.141], [7.967, 8.022, 4.605], [8.645, 4.015, 4.136], [3.247, 10.381, 9.993], [8.477, 10.132, 10.395], [5.312, 8.715, 5.816], [1.675, 1.787, 7.263], [2.892, 9.459, 5.036], [2.257, 6.504, 2.706], [3.888, 0.996, 3.07], [9.321, 6.925, 9.451], [6.2, 5.752, 4.851], [6.314, 7.37, 10.27], [6.477, 0.178, 4.287], [1.08, 1.146, 4.289], [3.423, 2.323, 5.172], [1.871, 2.407, 10.167], [8.171, 2.056, 1.405], [10.138, 9.953, 5.671], [5.649, 3.441, 0.531], [1.048, 6.3, 0.52], [9.888, 1.742, 9.337], [5.904, 3.158, 3.278], [7.253, 7.555, 7.432], [0.967, 3.956, 3.205], [1.918, 9.142, 7.602], [9.423, 8.145, 1.417], [0.703, 4.754, 5.703], [4.334, 8.619, 2.825], [3.163, 3.245, 1.764]]}}, "structure_relaxed_by_dft": {"cubic_cell_side_angstrom": 10.462, "positions_angstrom": {"Ga": [[5.179, 7.789, 1.343], [2.861, 0.717, 4.565], [4.552, 0.355, 8.776], [6.772, 3.825, 7.811], [10.142, 5.364, 10.12], [9.443, 3.974, 5.836], [1.557, 0.519, 0.015], [3.979, 5.533, 8.383], [9.631, 8.675, 10.049], [6.382, 2.255, 1.704], [2.715, 8.112, 3.674], [1.878, 5.263, 4.239], [0.548, 7.339, 1.987], [1.308, 2.935, 1.619], [5.836, 0.038, 5.979], [6.53, 7.353, 5.673], [0.811, 2.715, 8.571], [1.319, 5.617, 7.228], [9.717, 4.587, 2.741], [8.751, 6.513, 7.716], [6.932, 4.607, 3.649], [2.602, 8.558, 9.407], [8.297, 9.868, 4.848], [5.228, 10.181, 2.982], [8.228, 7.379, 2.75], [3.795, 3.124, 10.407], [7.798, 10.196, 1.583], [3.701, 2.519, 7.011], [4.647, 4.937, 5.736], [0.219, 8.781, 6.994], [8.725, 2.828, 10.336], [0.305, 0.015, 3.028], [6.138, 8.306, 8.713], [3.003, 6.018, 0.997], [0.398, 1.213, 5.995], [3.996, 2.981, 3.449]], "Hf": [[6.434, 5.316, 0.295], [8.212, 0.537, 8.444], [3.427, 8.148, 6.572]], "O": [[0.419, 4.54, 8.558], [4.716, 6.461, 6.807], [3.325, 4.872, 10.013], [9.899, 6.373, 3.19], [7.443, 2.399, 8.769], [4.301, 2.243, 8.852], [9.494, 9.409, 8.239], [3.661, 4.686, 4.209], [10.354, 6.962, 6.882], [6.03, 0.465, 1.469], [8.24, 4.841, 7.022], [4.928, 5.932, 1.587], [8.274, 4.633, 10.059], [7.6, 5.564, 2.163], [10.178, 3.862, 0.98], [4.403, 0.65, 6.898], [5.801, 5.068, 8.82], [4.351, 8.674, 8.373], [3.089, 4.378, 7.154], [5.516, 3.44, 6.499], [7.612, 0.072, 6.517], [9.507, 2.285, 6.545], [6.831, 8.563, 2.126], [3.492, 7.708, 0.352], [0.96, 9.216, 10.249], [2.402, 6.919, 5.232], [0.847, 1.1, 1.624], [6.339, 10.185, 8.856], [1.205, 8.884, 2.854], [2.507, 6.777, 8.159], [8.932, 10.342, 3.125], [7.956, 8.007, 4.596], [8.625, 3.964, 4.141], [3.228, 10.361, 9.98], [8.456, 10.115, 10.358], [5.297, 8.714, 5.783], [1.702, 1.789, 7.248], [2.861, 9.447, 5.035], [2.245, 6.488, 2.718], [3.873, 1.003, 3.046], [9.302, 6.912, 9.427], [6.191, 5.738, 4.842], [6.305, 7.346, 10.252], [6.472, 0.201, 4.259], [1.073, 1.177, 4.272], [3.404, 2.339, 5.157], [1.871, 2.42, 10.142], [8.158, 2.04, 1.419], [10.13, 9.928, 5.624], [5.639, 3.428, 0.517], [1.054, 6.276, 0.521], [9.891, 1.714, 9.331], [5.885, 3.136, 3.274], [7.251, 7.547, 7.41], [0.956, 3.942, 3.194], [1.916, 9.154, 7.588], [9.389, 8.128, 1.415], [0.7, 4.718, 5.696], [4.318, 8.59, 2.835], [3.157, 3.27, 1.758]]}}, "run_times": ["melt and quench on the learned potential PET-MAD-S 1.6 (with VASP's single points, to correct its pressure), 6 runs (99 to 101 atoms): 1,739 to 3,180 s each on 16 vCPUs (AMD EPYC, Intel Xeon).", "r²SCAN+rVV10 relaxation in VASP, 6 runs (99 to 101 atoms): 414 to 903 s each on 16 vCPUs (AMD EPYC, Intel Xeon).", "r²SCAN response to a field in VASP, 4 runs (99 to 101 atoms): 996 to 3,057 s each on 16 vCPUs (AMD EPYC, Intel Xeon).", "r²SCAN+rVV10 force constants in VASP, 4 runs (99 to 101 atoms): 916 to 1,339 s each on 16 vCPUs (AMD EPYC).", "r²SCAN+rVV10 elastic constants in VASP, 6 runs (99 to 101 atoms): 1,552 to 2,649 s each on 16 vCPUs (AMD EPYC, Intel Xeon).", "HSE06 levels in VASP, 4 runs (99 to 101 atoms): 259 to 404 s each on 16 vCPUs (AMD EPYC).", "r²SCAN optical spectrum in VASP, 4 runs (99 to 101 atoms): 1,370 to 2,940 s each on 16 vCPUs (AMD EPYC)."]}